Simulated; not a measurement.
{"formula": "Ba3Sc2O5S", "space_group": "P4/mmm", "property": "a calculation that gave no result", "of": {"calculation": "a search for hops corrected by DFT", "settings": {"ion": "O", "by": "interstitial", "directions": 1}}, "method": {"name": "a search for hops corrected by DFT, for the crystal as relaxed in r²SCAN", "program": "UPET 0.3.1, and the DFT code"}, "notes": ["The remaining notes are on the crystal's structure and ground state.", "The gap in r²SCAN is typically 20 to 30% too narrow, by our tests."], "structure": {"cell": {"a": 4.145, "c": 11.433}, "sites": [["Ba", "1a", 0, 0, 0], ["Ba", "2g", 0, 0, 0.3479], ["Sc", "2h", 0.5, 0.5, 0.1733], ["O", "1c", 0.5, 0.5, 0], ["O", "4i", 0, 0.5, 0.1979], ["S", "1d", 0.5, 0.5, 0.5]], "relaxed_in": "r²SCAN", "starting_structure": "a calculated one, made by putting other elements into a structure from the Materials Project or the Crystallography Open Database and relaxing it with the learned potential PET-OMat"}, "ground_state": {"method": "r²SCAN", "program": "dft", "energy_above_hull_meV_per_atom": 0, "magnetic_order": "none"}, "notes_on_the_results": {"notes": ["No barrier is given for interstitial O, since DFT didn't settle the saddle in 10 steps from the learned potential's structure. The search ran in the learned potential PET-MAD, in a supercell of 88 atoms that repeats every 11.7 Å, with the crystal's lattice held. The interstitial is made by adding O²⁻, against a uniform background charge. As the potential relaxes it in this supercell, without DFT, the interstitial can rest in several forms. Form A is at (0.50, 0.50, 0.37), with 1 S at 1.69 Å and 1 Sc at 2.17 Å. Form B, which is 0.58 eV higher, is at (0.17, 0.50, 0.50), with 1 S at 1.69 Å. Energies are counted from the interstitial's lowest form, and the potential's values, in the same supercell, are in brackets. Those values, all of the potential's other figures below and the lengths of the hops come from structures that the potential relaxed and DFT didn't. The interstitial's hop calculated in r²SCAN is one from form B to form B, of 1.42 Å along a, with its saddle at 3.40 eV (1.40). DFT's steps broke off before they had settled the saddle at 3.40 eV, so that energy is only the last step's, and is no result. The potential's own energies, on structures that it relaxed and DFT didn't, give 1.40 eV in this supercell. Taken as they stand, DFT's give a path in the ab plane at 3.40 eV. That figure comes from a run that broke down, so it is no result. The path also needs 1 other kind of hop, with a lower saddle, which only the potential calculated. In the supercell the potential has 1.40 eV for the saddle that limits its own easiest path, and on the same structures, with no atom moved, a second potential, PET-OMat, has 1.09 eV."]}, "run_times": {"this_calculation": ["The learned potential PET-MAD, relaxations and nudged elastic bands for an interstitial's hops, then single points of the smaller cell in PET-OMat (89 atoms, at least 3 paths, minima and saddles relaxed again with 177 atoms): 5.5 min on 16 vCPUs (AMD EPYC).", "The learned potential PET-MAD, finite-difference Hessian to precondition DFT's steps, 2 runs (89 atoms): 95 s to 1.7 min each on 4 vCPUs (Intel Xeon).", "r²SCAN single point, 18 runs (89 atoms, 1 k-point, charged cell): 22 to 37 s each on 4 vCPUs (AMD EPYC), summing to 8.8 min.", "Together these used 2.3 vCPU-hours."]}}